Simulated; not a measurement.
{"formula": "BaCaPt2Sn2", "space_group": "P-3m1", "property": "electric field gradients and quadrupole couplings", "method": {"name": "r²SCAN", "program": "dft", "known_error": "These runs use's own PAW data, which differ from the ground state's."}, "notes": ["The gradients are for atoms at rest. Vzz is the tensor's principal value of largest size. A coupling is the size of eQVzz/h, for the isotope's tabulated quadrupole moment Q (Stone, IAEA, INDC(NDS)-0833, 2021).", "Spin–orbit coupling is left out, which can move the gradients at and beside Pt and Sn. In our tests it moved some heavy elements' by next to nothing, and Bi's in Bi₂Se₃ by over half.", "We haven't compared a gradient at Pt with measurement, so the known error doesn't cover it."], "caution": "Some of these results are doubtful; see the notes after them.", "structure": {"cell": {"a": 4.737, "c": 7.97}, "sites": [["Ba", "1a", 0, 0, 0], ["Ca", "1b", 0, 0, 0.5], ["Pt", "2d", "1/3", "2/3", 0.3153], ["Sn", "2d", "1/3", "2/3", 0.6911]], "relaxed_in": "r²SCAN", "starting_structure": "a calculated one from the Alexandria database"}, "values": {"sites": {"Ba": {"Vzz_1e21_V_per_m2": -7.1, "asymmetry": 0.0, "isotope": "137Ba", "quadrupole_coupling_size_MHz": 40.5, "highest_NQR_line_MHz": 20.2}, "Ca": {"Vzz_1e21_V_per_m2": 1.4, "asymmetry": 0.0, "isotope": "43Ca", "quadrupole_coupling_size_MHz": 1.39, "highest_NQR_line_MHz": 0.297}, "Pt": {"Vzz_1e21_V_per_m2": 20.3, "asymmetry": 0.0, "Vzz_axis": "along c (towards a neighbouring Sn)"}, "Sn": {"Vzz_1e21_V_per_m2": 20.4, "asymmetry": 0.0}}}, "ground_state": {"method": "r²SCAN", "program": "dft", "energy_above_hull_meV_per_atom": 70, "magnetic_order": "none"}, "notes_on_the_results": {"notes": ["By Löwdin's projections in the DFT code, Pt's d orbitals hold 9.10 electrons, and dxy + dx²−y² − (dxz + dyz)/2 − dz² is −0.04, with z along the axis of Vzz. These counts move charge from anions to cations, so they compare only between sites with like neighbours, and to about 0.03 electron. A positive imbalance makes Vzz more positive, but uneven p orbitals, which aren't counted, often outweigh it.", "The gradient at Pt is what is left of large parts that cancel.", "At Ba, Ca and Sn, a coarser mesh of k-points may change the gradient by up to a quarter, or by 0.04 × 10²¹ V/m² where it is small."]}, "run_times": {"this_property": ["r²SCAN single point with electric field gradients (6 atoms, 3,087 k-points): 37 s on 4 vCPUs (Intel Xeon).", "r²SCAN single point with electric field gradients on a coarser k-mesh as a check (6 atoms, 1,536 k-points): 21 s on 4 vCPUs (Intel Xeon).", "r²SCAN single point (6 atoms, 648 k-points): 20 s on 4 vCPUs (AMD EPYC).", "Together these used 5.2 vCPU-minutes."]}}